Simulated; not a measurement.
{"formula": "LaSc2Se4", "space_group": "Cmcm", "property": "electric field gradients and quadrupole couplings", "method": {"name": "r²SCAN", "program": "dft", "known_error": "In our tests on 74 crystals, 83 quadrupole couplings of various elements lay typically 10% from the measured ones, and within 25% four times in five, though small ones can be far off."}, "notes": ["The gradients are for atoms at rest. Vzz is the tensor's principal value of largest size. A coupling is the size of eQVzz/h, for the isotope's tabulated quadrupole moment Q (Stone, IAEA, INDC(NDS)-0833, 2021). A site's number counts its element's sites in the structure's order."], "caution": "Some of these results are doubtful; see the notes after them.", "values": {"sites": {"La": {"Vzz_1e21_V_per_m2": 11.3, "asymmetry": 0.79, "isotope": "139La", "quadrupole_coupling_size_MHz": 56.5, "highest_NQR_line_MHz": 11.3}, "Sc": {"Vzz_1e21_V_per_m2": -0.71, "asymmetry": 0.11, "Vzz_axis": "along c", "isotope": "45Sc", "quadrupole_coupling_size_MHz": 3.76, "highest_NQR_line_MHz": 0.804}, "Se1": {"Vzz_1e21_V_per_m2": -2.46, "asymmetry": 0.18}, "Se2": {"Vzz_1e21_V_per_m2": -3.89, "asymmetry": 0.26}, "Se3": {"Vzz_1e21_V_per_m2": -4.45, "asymmetry": 0.22}}}, "structure": {"cell": {"a": 3.981, "b": 12.804, "c": 13.352}, "sites": [["La", "4c", 0, 0.1192, 0.25], ["Sc", "8f", 0, 0.3713, 0.0624], ["Se", "4a", 0, 0, 0], ["Se", "4c", 0, 0.4449, 0.25], ["Se", "8f", 0, 0.2688, 0.6146]], "relaxed_in": "r²SCAN", "starting_structure": "a calculated one from the Alexandria database"}, "ground_state": {"method": "r²SCAN", "program": "dft", "energy_above_hull_meV_per_atom": 8, "magnetic_order": "none"}, "notes_on_the_results": {"notes": ["Among the atoms of Sc, Vzz lies along 2 different directions.", "At La, Se1, Se2 and Se3, a coarser mesh of k-points may change the gradient by up to a quarter, or by 0.04 × 10²¹ V/m² where it is small."]}, "run_times": {"this_property": ["r²SCAN single point with electric field gradients, 2 runs (14 atoms): 17 s (324 k-points) and 24 s (576 k-points) on 16 vCPUs (AMD EPYC)."]}}